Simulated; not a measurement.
{"formula": "Rb3Mg2MnCl9", "space_group": "P-3m1", "property": "magnetocrystalline anisotropy and orbital moments", "method": {"name": "r²SCAN with spin–orbit coupling, in the projected form, by second variation", "program": "dft", "known_error": "On insulators with first-row d³ or high-spin d⁵ ions in our tests, it missed the measured anisotropy by up to 0.35 meV per magnetic atom. On eight of those in the DFT code, second variation missed by up to 0.13 meV, which was half of that crystal's measured value, and gave the wrong sign for one with a tiny anisotropy. r²SCAN has no unique form for spins that can tilt. On 60 random magnets with small cells, in the DFT code but with older PAW data and coarser k-meshes, the spin–orbit part in its multicollinear form, which we trust less, differed from the projected form's by a median of 21%, and had the other sign for 6. In the projected form, second variation came within 10% of self-consistent runs for 56 of the 58 of those that had both."}, "notes": ["These values belong to the calculated collinear order, which may well not be the real one, and another order would have others.", "The anisotropy is for 0 K, and includes the dipolar energy. We haven't tested the orbital moments against measurements.", "An element's sites are numbered as they come in the structure.", "The remaining notes are on the crystal's structure and ground state.", "In our tests on five chlorides and bromides, the gap in r²SCAN with a U was up to 1.5 eV too narrow.", "r²SCAN+U+rVV10 can choose the wrong magnetic order, or give one to a crystal that really has none."], "caution": "Some of these results are doubtful; see the notes after them.", "values": {"anisotropy_constant_MJ_per_m3": 0.003, "anisotropy_energy_meV_per_magnetic_atom": 0.0071, "easy_axis": "a", "hard_axis": "[0.50 1 0.03]", "direction_is_clear_of_the_known_error": false, "orbital_moments_μB": {"spins along a": {"Mn": 0.005}, "spins along [−0.03 −0.06 1]": {"Mn": 0.004}}}, "structure": {"cell": {"a": 7.059, "c": 8.645}, "sites": [["Rb", "1a", 0, 0, 0], ["Rb", "2d", "1/3", "2/3", 0.3341], ["Mg", "2d", "1/3", "2/3", 0.8354], ["Mn", "1b", 0, 0, 0.5], ["Cl", "3e", 0.5, 0, 0], ["Cl", "6i", 0.1678, 0.8322, 0.6684]], "relaxed_in": "r²SCAN+U+rVV10 (U = 1.7 eV on Mn)", "starting_structure": "a calculated one from the Alexandria database"}, "ground_state": {"method": "r²SCAN+U+rVV10", "program": "dft", "energy_above_hull_meV_per_atom": 2, "magnetic_order": "antiferromagnetic"}, "notes_on_the_results": {"notes": ["In the calculated order, spins are opposed in 2/3 of the Mn–Mn pairs at 7.06 Å and in all at 8.65 Å. The real crystal's pattern can be another.", "Spin–orbit coupling is added to the collinear state by second variation. In r²SCAN the spin moments within atomic spheres are Mn ±4.44, Cl2 ±0.03 μB. This calculation leaves out the U, so its moments and gap differ from the ground state's. Without spin–orbit coupling, and on a rough k-mesh, the gap is about 3.8 eV.", "The easiest direction comes out as a. Spins along [−0.03 −0.06 1] cost 0.0071 meV per magnetic atom more, and along [0.50 1 0.03], the hardest, 0.0169. The barrier between the first two is K = 0.0030 MJ/m³. K is less than semilocal functionals usually miss by in an insulator, so which direction is easier isn't settled. The order has less symmetry than the crystal, and this is for the domain whose spins are reversed by the shortest step along [110] and kept by that along a.", "In meV per magnetic atom, the energy along [−0.03 −0.06 1] less that along a is made of +0.0002 from spin–orbit coupling in second variation and +0.0069 from the dipolar fields between the atoms (without a sample's shape). Half the change in each element's spin–orbit energy is Rb +0.0000, Mg +0.0000, Mn +0.0001, Cl +0.0001. That splits what two elements cause together equally between them, and would add up to the first part if second order were exact.", "Orbital moments are means over a site's atoms, projected on orthogonalised (Löwdin) atomic orbitals, in second variation, and positive where parallel to the atom's spin.", "The dipolar part is summed over the spin density of the run without spin–orbit coupling. It leaves out each atom's field on itself, taking an atom to be all the points that lie nearest to it.", "In its projected form, r²SCAN sees the spin density only along the direction that is being tested, so a tilt of the spins away from that direction has no exchange field.", "The finest k-mesh has 128 points, with a smearing of 0.05 eV. The directions are compared by their free energies at that smearing. The PAW data and the cutoff, of 528 eV, are the defaults of the DFT code.", "The remaining notes are on the crystal's structure and ground state.", "The spins lie 7.1 Å or more apart and hardly couple, so they would be paramagnetic at all but the lowest temperatures."]}, "run_times": {"this_property": ["r²SCAN single point (30 atoms, 16 k-points, spin-polarised): 14 s on 8 vCPUs (Intel Xeon).", "NumPy and SciPy, dipolar sum over the spin density: 23 s on 8 vCPUs (Intel Xeon).", "r²SCAN single point with force-theorem magnetic anisotropy, continued from the converged state, 2 runs (30 atoms, 16 k-points, spin-polarised): 72 s and 3.5 min (128-point k-mesh for the non-self-consistent bands) on 8 vCPUs (Intel Xeon).", "Together these used 43 vCPU-minutes."]}}